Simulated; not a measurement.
{"material": "amorphous Ti₀.₉P₀.₁O₂.₀₅ on InP", "family": "amorphous insulators on silicon, germanium and other cubic channels", "design": {"channel": "InP", "host": "Ti", "guest": "P", "share": 0.1, "nitrogen": 0}, "what": "one periodic stack of amorphous Ti₀.₉P₀.₁O₂.₀₅ and InP(001), with two interfaces", "formula": "In48Ti40O102P44", "method": "A stack is periodic, with two abrupt interfaces on InP(001), and has no native oxide, interlayer, hydrogen or fixed charge. Both of the channel's faces end in In. The insulator has just enough extra anions to take the electrons of the faces' cut bonds. The insulator was melted and quenched between the faces by the learned potential PET-MAD, with every mass set to 25 u, under restraints that keep the channel whole, its back bonds free of anions, the anions apart and the film unpolarised. Then r²SCAN relaxed it for up to about eight steps at one k-point, with the channel's inner planes held, and lined up the two sides by the potentials at their atoms. The insulator's edges are medians over 6 cells of the glass alone, which PET-MAD quenched and r²SCAN relaxed. They are from PBE0 with 1/ε∞ of exact exchange, in one snapshot of PET-MAD's zero-point and 300 K vibrations. The channel's edges are HSE06's at r²SCAN's lattice, with the valence edge raised as spin–orbit coupling raises r²SCAN's. The code is our DFT code, but for the channel's lattice and spin–orbit shift and the glass's ε∞, which are VASP's.", "check_against_measurements": {"summary": "This method failed its check, against internal photoemission from one group on 12 channels and photoemission from seven groups on silicon. Between channels, a change in the insulator's conduction edge over the channel's valence edge was 0.68 eV off (root mean square), where 0.5 was allowed and predicting no change gives 0.70. A change of insulator was 0.69 eV off for electrons, against 0.64, and 0.87 for holes, against 0.92. Without silica, both were about twice as far off as predicting no change. Against internal photoemission, the conduction edges of insulators other than silica lay 0.5 eV too low on silicon, on average, and 0.5 eV too high on germanium. Barriers for holes were 0.7 eV too high on average, and Al₂O₃'s and HfO₂'s on silicon 0.9 to 2.3 eV too high. Nine of the alloy channels weren't compared, SiGe among them. The channel's gap, which the barrier for electrons subtracts, is unchecked, as are the density, the permittivity and the bonds.", "properties": {}}, "caveats": ["The potential feels no long-range field, and it sets where the ions near the interface end up, and so the interface's dipole. Melting eight pairs again in r²SCAN moved their mean barriers by up to 0.7 eV, and the standard errors leave that out.", "A stack has a gap if r²SCAN gives it over 0.3 eV at its one k-point. The others are averaged in, and the mean is unsound if they are the majority.", "By our own rule, a cell is partly crystallised if its cations' strongest Bragg peak is over half a perfect crystal's. Glassy ones have 0.15 to 0.4 of it, and some lie between.", "The hybrid's gaps of these glasses can miss those of real films by about 2 eV either way. Silica's is 9.9 eV against a measured 8.9 (Afanas'ev and Stesmans, 2000)."], "this_stack": {"electron_barrier_ev": 1.576, "hole_barrier_ev": 2.207, "r2scan_gap_at_one_k_point_ev": 1.925}, "mean_of_all_stacks": {"electron_barrier_ev": 1.462, "hole_barrier_ev": 2.32, "percent_with_a_gap": 100.0}, "partly_crystallised": false, "strongest_bragg_peak_of_the_cations": 0.26, "mean_atom_of_the_channel_faces": {"bonds_to_insulator_anions": 2.5, "bonds_to_insulator_cations": 0.312, "bonds_along_the_face": 0.0, "share_with_under_four_bonds": 0.0}, "largest_force_left_ev_angstrom": 0.039, "quench_ps": 14.4, "structure_from_learned_potential": {"lattice_angstrom": [[11.81, 0.0, 0.0], [0.0, 11.81, 0.0], [0.0, 0.0, 31.796]], "sites_fractional": [["In", 0.0207, 0.0257, 0.4538], ["In", 0.2465, 0.2456, 0.4525], ["In", 0.0084, 0.4822, 0.4615], ["In", 0.2468, 0.7504, 0.4771], ["In", 0.5, 0.9852, 0.4651], ["In", 0.7565, 0.252, 0.4647], ["In", 0.5297, 0.5269, 0.4718], ["In", 0.756, 0.7384, 0.4576], ["P", 0.1257, 0.3754, 0.4103], ["P", 0.3837, 0.116, 0.4173], ["P", 0.1328, 0.8707, 0.4208], ["P", 0.3778, 0.6294, 0.426], ["P", 0.6264, 0.382, 0.4221], ["P", 0.8713, 0.1299, 0.4143], ["P", 0.6268, 0.8695, 0.4176], ["P", 0.8816, 0.6131, 0.4154], ["In", 0.9976, 0.2499, 0.3684], ["In", 0.2511, 0.9969, 0.3717], ["In", 0.0029, 0.7504, 0.3729], ["In", 0.2591, 0.5088, 0.3728], ["In", 0.5032, 0.2531, 0.3733], ["In", 0.7478, 0.9983, 0.3709], ["In", 0.4949, 0.7467, 0.3729], ["In", 0.7481, 0.4979, 0.3711], ["P", 0.125, 0.125, 0.325], ["P", 0.375, 0.375, 0.325], ["P", 0.125, 0.625, 0.325], ["P", 0.375, 0.875, 0.325], ["P", 0.625, 0.125, 0.325], ["P", 0.875, 0.375, 0.325], ["P", 0.625, 0.625, 0.325], ["P", 0.875, 0.875, 0.325], ["In", 0.0, 0.0, 0.2786], ["In", 0.25, 0.25, 0.2786], ["In", 0.0, 0.5, 0.2786], ["In", 0.25, 0.75, 0.2786], ["In", 0.5, 0.0, 0.2786], ["In", 0.75, 0.25, 0.2786], ["In", 0.5, 0.5, 0.2786], ["In", 0.75, 0.75, 0.2786], ["P", 0.125, 0.375, 0.2321], ["P", 0.375, 0.125, 0.2321], ["P", 0.125, 0.875, 0.2321], ["P", 0.375, 0.625, 0.2321], ["P", 0.625, 0.375, 0.2321], ["P", 0.875, 0.125, 0.2321], ["P", 0.625, 0.875, 0.2321], ["P", 0.875, 0.625, 0.2321], ["In", 0.0, 0.25, 0.1857], ["In", 0.25, 0.0, 0.1857], ["In", 0.0, 0.75, 0.1857], ["In", 0.25, 0.5, 0.1857], ["In", 0.5, 0.25, 0.1857], ["In", 0.75, 0.0, 0.1857], ["In", 0.5, 0.75, 0.1857], ["In", 0.75, 0.5, 0.1857], ["P", 0.125, 0.125, 0.1393], ["P", 0.375, 0.375, 0.1393], ["P", 0.125, 0.625, 0.1393], ["P", 0.375, 0.875, 0.1393], ["P", 0.625, 0.125, 0.1393], ["P", 0.875, 0.375, 0.1393], ["P", 0.625, 0.625, 0.1393], ["P", 0.875, 0.875, 0.1393], ["In", 0.9998, 0.9991, 0.0924], ["In", 0.2505, 0.2484, 0.0927], ["In", 0.0011, 0.4987, 0.0931], ["In", 0.25, 0.7533, 0.0929], ["In", 0.4999, 0.9969, 0.0924], ["In", 0.7515, 0.2486, 0.0931], ["In", 0.4987, 0.502, 0.0952], ["In", 0.7582, 0.745, 0.0928], ["P", 0.127, 0.3759, 0.0482], ["P", 0.3701, 0.1174, 0.0451], ["P", 0.1242, 0.8736, 0.0459], ["P", 0.3804, 0.6288, 0.0481], ["P", 0.6198, 0.3749, 0.0513], ["P", 0.8771, 0.1264, 0.0454], ["P", 0.6295, 0.8688, 0.0479], ["P", 0.8745, 0.6154, 0.0434], ["In", 0.9908, 0.2635, 0.9991], ["In", 0.2198, 0.0217, 0.9988], ["In", 0.0241, 0.7209, 0.0009], ["In", 0.2668, 0.4918, 0.0038], ["In", 0.4858, 0.26, 0.0043], ["In", 0.7333, 0.0107, 0.0028], ["In", 0.5278, 0.7232, 0.0017], ["In", 0.7389, 0.4872, 0.998], ["O", 0.7533, 0.359, 0.7313], ["O", 0.5865, 0.5247, 0.6723], ["O", 0.2624, 0.2094, 0.9058], ["O", 0.2241, 0.2605, 0.5525], ["O", 0.5256, 0.9967, 0.5311], ["O", 0.6377, 0.1228, 0.4824], ["Ti", 0.8183, 0.2298, 0.7582], ["Ti", 0.4919, 0.4422, 0.7064], ["Ti", 0.8713, 0.4419, 0.7145], ["O", 0.585, 0.5707, 0.9734], ["O", 0.1561, 0.6215, 0.9752], ["O", 0.338, 0.856, 0.7305], ["O", 0.9599, 0.0197, 0.516], ["Ti", 0.757, 0.5882, 0.549], ["O", 0.655, 0.642, 0.7785], ["O", 0.8289, 0.2754, 0.8119], ["O", 0.2536, 0.8883, 0.8204], ["Ti", 0.4992, 0.6262, 0.7795], ["O", 0.007, 0.403, 0.9593], ["P", 0.7877, 0.5422, 0.899], ["O", 0.6043, 0.3474, 0.8274], ["O", 0.2487, 0.9535, 0.9411], ["Ti", 0.3082, 0.364, 0.6345], ["O", 0.9592, 0.4211, 0.5958], ["O", 0.8068, 0.9361, 0.9506], ["Ti", 0.1173, 0.1402, 0.9125], ["O", 0.8652, 0.5688, 0.7466], ["O", 0.482, 0.7907, 0.7941], ["Ti", 0.63, 0.8952, 0.6934], ["O", 0.0223, 0.4571, 0.6808], ["O", 0.7375, 0.716, 0.6932], ["O", 0.7549, 0.1722, 0.6772], ["O", 0.8678, 0.45, 0.8777], ["O", 0.7905, 0.6563, 0.8766], ["O", 0.9979, 0.8378, 0.9537], ["O", 0.5646, 0.3503, 0.9507], ["Ti", 0.622, 0.1743, 0.7063], ["O", 0.8972, 0.8192, 0.733], ["Ti", 0.1099, 0.3643, 0.5758], ["O", 0.1195, 0.1547, 0.9724], ["O", 0.3287, 0.3725, 0.484], ["O", 0.5252, 0.2951, 0.7006], ["Ti", 0.2512, 0.2117, 0.7738], ["O", 0.4533, 0.2374, 0.5458], ["Ti", 0.7828, 0.6944, 0.7546], ["O", 0.5105, 0.4601, 0.7633], ["Ti", 0.0717, 0.2928, 0.6911], ["O", 0.5214, 0.8039, 0.6713], ["O", 0.3788, 0.8665, 0.4943], ["O", 0.4231, 0.2572, 0.6232], ["O", 0.0195, 0.9558, 0.7968], ["Ti", 0.0159, 0.9559, 0.6072], ["O", 0.6725, 0.866, 0.7494], ["O", 0.6733, 0.6258, 0.4991], ["O", 0.1016, 0.5966, 0.6012], ["O", 0.134, 0.1767, 0.8064], ["O", 0.7738, 0.2158, 0.5361], ["Ti", 0.6861, 0.2573, 0.9467], ["O", 0.3403, 0.8362, 0.5829], ["O", 0.8747, 0.0715, 0.7442], ["Ti", 0.3711, 0.9485, 0.5479], ["Ti", 0.7067, 0.6009, 0.6538], ["O", 0.3938, 0.0676, 0.5915], ["O", 0.9567, 0.3137, 0.7342], ["Ti", 0.6073, 0.899, 0.8013], ["O", 0.9052, 0.8719, 0.8855], ["O", 0.6401, 0.8306, 0.8579], ["Ti", 0.7386, 0.3395, 0.8523], ["O", 0.592, 0.1464, 0.5914], ["O", 0.7279, 0.2335, 0.8921], ["Ti", 0.881, 0.9421, 0.7736], ["Ti", 0.5052, 0.5151, 0.9251], ["O", 0.1574, 0.3257, 0.6362], ["Ti", 0.1423, 0.1344, 0.5403], ["Ti", 0.1879, 0.6037, 0.9182], ["Ti", 0.3161, 0.3466, 0.9178], ["O", 0.9277, 0.6882, 0.6478], ["O", 0.7996, 0.321, 0.9764], ["O", 0.5015, 0.0004, 0.7951], ["P", 0.4643, 0.1741, 0.5886], ["O", 0.1977, 0.7101, 0.541], ["O", 0.8896, 0.3687, 0.4906], ["Ti", 0.9816, 0.5404, 0.6344], ["O", 0.9067, 0.6232, 0.5421], ["Ti", 0.8704, 0.3315, 0.5468], ["Ti", 0.8804, 0.8124, 0.6763], ["Ti", 0.3737, 0.3759, 0.5368], ["Ti", 0.6561, 0.0911, 0.5384], ["O", 0.9823, 0.0371, 0.9249], ["Ti", 0.067, 0.6147, 0.5386], ["O", 0.9773, 0.9341, 0.6653], ["O", 0.2949, 0.7008, 0.6516], ["O", 0.7599, 0.9726, 0.5413], ["O", 0.1952, 0.2614, 0.7234], ["O", 0.8199, 0.4966, 0.6603], ["Ti", 0.3681, 0.9118, 0.7822], ["O", 0.6745, 0.1663, 0.7586], ["O", 0.8521, 0.7552, 0.8037], ["O", 0.0488, 0.5778, 0.8998], ["O", 0.9294, 0.866, 0.5676], ["O", 0.1564, 0.0205, 0.871], ["O", 0.5079, 0.6447, 0.8956], ["Ti", 0.5234, 0.7969, 0.8971], ["O", 0.7652, 0.9259, 0.6663], ["O", 0.7688, 0.9478, 0.816], ["P", 0.8771, 0.9249, 0.5292], ["O", 0.3552, 0.535, 0.9422], ["O", 0.353, 0.3071, 0.7998], ["O", 0.6736, 0.4797, 0.8921], ["O", 0.4296, 0.5586, 0.823], ["O", 0.1144, 0.1574, 0.481], ["O", 0.121, 0.8382, 0.6139], ["O", 0.7573, 0.4408, 0.5568], ["O", 0.2242, 0.7416, 0.8969], ["O", 0.3375, 0.3354, 0.9766], ["O", 0.4343, 0.3967, 0.883], ["O", 0.2927, 0.4401, 0.5854], ["O", 0.7028, 0.6443, 0.599], ["Ti", 0.3882, 0.7493, 0.6923], ["O", 0.3527, 0.442, 0.679], ["O", 0.4095, 0.8889, 0.8815], ["Ti", 0.799, 0.805, 0.8525], ["O", 0.8181, 0.5605, 0.9448], ["O", 0.4837, 0.4766, 0.5305], ["Ti", 0.8742, 0.0752, 0.6655], ["O", 0.8643, 0.8432, 0.4922], ["O", 0.0145, 0.2534, 0.5554], ["O", 0.5453, 0.8261, 0.9506], ["O", 0.2832, 0.0568, 0.7738], ["O", 0.1088, 0.0619, 0.5903], ["O", 0.0383, 0.2576, 0.8942], ["Ti", 0.2577, 0.8918, 0.89], ["P", 0.9245, 0.9237, 0.9303], ["O", 0.1917, 0.4336, 0.9043], ["O", 0.889, 0.0638, 0.6116], ["O", 0.0015, 0.1718, 0.6733], ["O", 0.4282, 0.6337, 0.7274], ["Ti", 0.2245, 0.7409, 0.6013], ["O", 0.5645, 0.0313, 0.6954], ["O", 0.0954, 0.4618, 0.5293], ["Ti", 0.4603, 0.4035, 0.8202], ["Ti", 0.1515, 0.0187, 0.813], ["Ti", 0.025, 0.4167, 0.9061], ["O", 0.2511, 0.0295, 0.5278], ["O", 0.6296, 0.1374, 0.9772], ["O", 0.0843, 0.6379, 0.4809]]}, "structure_after_r2scan": {"lattice_angstrom": [[11.81, 0.0, 0.0], [0.0, 11.81, 0.0], [0.0, 0.0, 31.796]], "sites_fractional": [["In", 0.0201, 0.024, 0.4534], ["In", 0.2453, 0.248, 0.4534], ["In", 0.0064, 0.4838, 0.4613], ["In", 0.2461, 0.7514, 0.4762], ["In", 0.4985, 0.9855, 0.464], ["In", 0.7538, 0.2511, 0.4637], ["In", 0.5298, 0.5277, 0.4713], ["In", 0.7581, 0.7404, 0.458], ["P", 0.1249, 0.3764, 0.4104], ["P", 0.3818, 0.1182, 0.4175], ["P", 0.1329, 0.8705, 0.4202], ["P", 0.3777, 0.6295, 0.426], ["P", 0.6251, 0.3824, 0.4219], ["P", 0.8706, 0.1289, 0.4145], ["P", 0.627, 0.8689, 0.4177], ["P", 0.8808, 0.6144, 0.4153], ["In", 0.9973, 0.2495, 0.3687], ["In", 0.251, 0.9979, 0.3717], ["In", 0.0026, 0.7507, 0.3725], ["In", 0.2594, 0.5088, 0.3729], ["In", 0.5029, 0.2532, 0.3732], ["In", 0.7474, 0.9976, 0.3708], ["In", 0.4952, 0.7463, 0.3729], ["In", 0.7478, 0.4979, 0.371], ["P", 0.125, 0.125, 0.325], ["P", 0.375, 0.375, 0.325], ["P", 0.125, 0.625, 0.325], ["P", 0.375, 0.875, 0.325], ["P", 0.625, 0.125, 0.325], ["P", 0.875, 0.375, 0.325], ["P", 0.625, 0.625, 0.325], ["P", 0.875, 0.875, 0.325], ["In", 0.0, 0.0, 0.2786], ["In", 0.25, 0.25, 0.2786], ["In", 0.0, 0.5, 0.2786], ["In", 0.25, 0.75, 0.2786], ["In", 0.5, 0.0, 0.2786], ["In", 0.75, 0.25, 0.2786], ["In", 0.5, 0.5, 0.2786], ["In", 0.75, 0.75, 0.2786], ["P", 0.125, 0.375, 0.2321], ["P", 0.375, 0.125, 0.2321], ["P", 0.125, 0.875, 0.2321], ["P", 0.375, 0.625, 0.2321], ["P", 0.625, 0.375, 0.2321], ["P", 0.875, 0.125, 0.2321], ["P", 0.625, 0.875, 0.2321], ["P", 0.875, 0.625, 0.2321], ["In", 0.0, 0.25, 0.1857], ["In", 0.25, 0.0, 0.1857], ["In", 0.0, 0.75, 0.1857], ["In", 0.25, 0.5, 0.1857], ["In", 0.5, 0.25, 0.1857], ["In", 0.75, 0.0, 0.1857], ["In", 0.5, 0.75, 0.1857], ["In", 0.75, 0.5, 0.1857], ["P", 0.125, 0.125, 0.1393], ["P", 0.375, 0.375, 0.1393], ["P", 0.125, 0.625, 0.1393], ["P", 0.375, 0.875, 0.1393], ["P", 0.625, 0.125, 0.1393], ["P", 0.875, 0.375, 0.1393], ["P", 0.625, 0.625, 0.1393], ["P", 0.875, 0.875, 0.1393], ["In", 0.9977, 0.0003, 0.0922], ["In", 0.249, 0.2497, 0.0922], ["In", 0.9996, 0.5001, 0.0924], ["In", 0.2487, 0.7541, 0.0928], ["In", 0.498, 0.9984, 0.0922], ["In", 0.7497, 0.2497, 0.0926], ["In", 0.4971, 0.5036, 0.0947], ["In", 0.757, 0.7458, 0.0925], ["P", 0.1245, 0.3758, 0.0468], ["P", 0.3673, 0.1176, 0.0439], ["P", 0.1216, 0.8741, 0.0453], ["P", 0.3772, 0.6293, 0.047], ["P", 0.617, 0.3754, 0.0504], ["P", 0.8739, 0.1261, 0.0443], ["P", 0.6271, 0.8696, 0.0475], ["P", 0.8709, 0.616, 0.0422], ["In", 0.9855, 0.2655, 0.998], ["In", 0.2137, 0.0244, 0.998], ["In", 0.0199, 0.7241, 0.9999], ["In", 0.264, 0.4922, 0.0022], ["In", 0.4835, 0.261, 0.0031], ["In", 0.7286, 0.0113, 0.0018], ["In", 0.5251, 0.7248, 0.0009], ["In", 0.7341, 0.4878, 0.9967], ["O", 0.7491, 0.369, 0.7296], ["O", 0.5822, 0.529, 0.6704], ["O", 0.2555, 0.2093, 0.9033], ["O", 0.2178, 0.258, 0.5505], ["O", 0.5236, 0.9959, 0.5301], ["O", 0.6328, 0.1217, 0.4806], ["Ti", 0.8102, 0.2374, 0.7556], ["Ti", 0.486, 0.4474, 0.7043], ["Ti", 0.869, 0.4484, 0.7126], ["O", 0.5787, 0.5716, 0.9722], ["O", 0.1508, 0.6226, 0.9743], ["O", 0.3314, 0.8584, 0.7285], ["O", 0.9656, 0.0201, 0.5171], ["Ti", 0.7553, 0.5891, 0.548], ["O", 0.6498, 0.6443, 0.7757], ["O", 0.8216, 0.2811, 0.8094], ["O", 0.2477, 0.8894, 0.8184], ["Ti", 0.4942, 0.6266, 0.7777], ["O", 0.0011, 0.4064, 0.9582], ["P", 0.78, 0.5447, 0.8969], ["O", 0.5969, 0.3475, 0.8262], ["O", 0.2428, 0.9544, 0.9402], ["Ti", 0.3045, 0.3654, 0.6325], ["O", 0.9575, 0.4241, 0.5941], ["O", 0.7997, 0.9381, 0.9487], ["Ti", 0.1101, 0.1421, 0.9111], ["O", 0.8653, 0.5755, 0.7446], ["O", 0.4754, 0.7917, 0.7922], ["Ti", 0.624, 0.8988, 0.6914], ["O", 0.0207, 0.4612, 0.6789], ["O", 0.7349, 0.719, 0.6911], ["O", 0.75, 0.1789, 0.676], ["O", 0.8606, 0.4526, 0.876], ["O", 0.7827, 0.6583, 0.8744], ["O", 0.992, 0.8428, 0.9531], ["O", 0.5636, 0.3526, 0.9496], ["Ti", 0.6146, 0.1779, 0.7028], ["O", 0.8906, 0.8259, 0.7316], ["Ti", 0.1057, 0.3623, 0.5738], ["O", 0.114, 0.1567, 0.9705], ["O", 0.3253, 0.3797, 0.4836], ["O", 0.5197, 0.3009, 0.6972], ["Ti", 0.244, 0.2138, 0.7728], ["O", 0.4474, 0.2346, 0.5414], ["Ti", 0.7788, 0.6985, 0.7527], ["O", 0.5033, 0.4609, 0.7616], ["Ti", 0.0671, 0.2967, 0.6894], ["O", 0.5173, 0.8036, 0.6702], ["O", 0.3773, 0.8676, 0.4934], ["O", 0.4204, 0.2615, 0.6186], ["O", 0.0135, 0.9604, 0.7953], ["Ti", 0.0134, 0.9594, 0.6066], ["O", 0.6651, 0.8682, 0.7471], ["O", 0.6728, 0.6271, 0.4986], ["O", 0.0989, 0.6019, 0.5999], ["O", 0.128, 0.1786, 0.8056], ["O", 0.7678, 0.2174, 0.5334], ["Ti", 0.683, 0.2577, 0.9456], ["O", 0.3419, 0.8348, 0.5822], ["O", 0.8664, 0.0778, 0.7425], ["Ti", 0.3672, 0.9474, 0.5465], ["Ti", 0.7028, 0.6046, 0.6518], ["O", 0.3895, 0.0694, 0.5893], ["O", 0.9514, 0.3186, 0.732], ["Ti", 0.5999, 0.8989, 0.7994], ["O", 0.8997, 0.8728, 0.8842], ["O", 0.634, 0.8331, 0.8562], ["Ti", 0.7322, 0.3415, 0.8511], ["O", 0.5878, 0.1495, 0.5884], ["O", 0.7246, 0.2356, 0.8904], ["Ti", 0.8747, 0.9485, 0.7718], ["Ti", 0.4992, 0.5172, 0.9242], ["O", 0.1536, 0.327, 0.6341], ["Ti", 0.1352, 0.1313, 0.5392], ["Ti", 0.1819, 0.6048, 0.9175], ["Ti", 0.3094, 0.3455, 0.9161], ["O", 0.9277, 0.6935, 0.6469], ["O", 0.7962, 0.3205, 0.9757], ["O", 0.495, 0.0014, 0.7936], ["P", 0.4601, 0.1753, 0.5848], ["O", 0.1954, 0.7135, 0.5403], ["O", 0.8854, 0.3722, 0.4903], ["Ti", 0.979, 0.5442, 0.6325], ["O", 0.905, 0.6227, 0.5399], ["Ti", 0.8648, 0.3332, 0.5456], ["Ti", 0.8763, 0.8168, 0.6747], ["Ti", 0.3738, 0.3787, 0.5358], ["Ti", 0.6533, 0.0903, 0.5361], ["O", 0.9744, 0.04, 0.9232], ["Ti", 0.066, 0.6164, 0.5373], ["O", 0.9728, 0.9404, 0.6643], ["O", 0.2897, 0.7021, 0.6509], ["O", 0.7606, 0.974, 0.5381], ["O", 0.1895, 0.2635, 0.7219], ["O", 0.8177, 0.5019, 0.6584], ["Ti", 0.3615, 0.9137, 0.7804], ["O", 0.6652, 0.1749, 0.7553], ["O", 0.8464, 0.757, 0.8021], ["O", 0.0424, 0.5803, 0.899], ["O", 0.9252, 0.8667, 0.5677], ["O", 0.1507, 0.021, 0.8697], ["O", 0.5019, 0.6477, 0.8951], ["Ti", 0.5185, 0.7994, 0.8962], ["O", 0.7602, 0.9298, 0.6649], ["O", 0.7626, 0.9499, 0.8139], ["P", 0.879, 0.9264, 0.5285], ["O", 0.3501, 0.538, 0.9414], ["O", 0.3451, 0.3086, 0.7992], ["O", 0.6661, 0.4822, 0.8895], ["O", 0.4267, 0.5603, 0.8221], ["O", 0.1124, 0.1572, 0.4799], ["O", 0.12, 0.8433, 0.6128], ["O", 0.7524, 0.4424, 0.557], ["O", 0.2181, 0.743, 0.896], ["O", 0.3345, 0.3349, 0.9743], ["O", 0.4273, 0.3987, 0.882], ["O", 0.2896, 0.4412, 0.5836], ["O", 0.7024, 0.6502, 0.5975], ["Ti", 0.3832, 0.7513, 0.6911], ["O", 0.3474, 0.4462, 0.6765], ["O", 0.4031, 0.8896, 0.8804], ["Ti", 0.7927, 0.8081, 0.8507], ["O", 0.8091, 0.5624, 0.9427], ["O", 0.4851, 0.4778, 0.5304], ["Ti", 0.8689, 0.0801, 0.6636], ["O", 0.8711, 0.8475, 0.4904], ["O", 0.0076, 0.2536, 0.5539], ["O", 0.5439, 0.8275, 0.9493], ["O", 0.278, 0.0603, 0.7726], ["O", 0.1046, 0.0684, 0.5917], ["O", 0.0318, 0.2605, 0.8933], ["Ti", 0.2513, 0.8931, 0.8893], ["P", 0.9178, 0.9261, 0.9289], ["O", 0.1856, 0.4353, 0.9035], ["O", 0.8826, 0.0671, 0.6099], ["O", 0.9962, 0.1761, 0.6714], ["O", 0.4222, 0.634, 0.7257], ["Ti", 0.2224, 0.7441, 0.6001], ["O", 0.5571, 0.0343, 0.6935], ["O", 0.0956, 0.4632, 0.5283], ["Ti", 0.4542, 0.4048, 0.8192], ["Ti", 0.1467, 0.0204, 0.8119], ["Ti", 0.0189, 0.4196, 0.9051], ["O", 0.2405, 0.0214, 0.5277], ["O", 0.625, 0.1387, 0.9761], ["O", 0.0874, 0.6382, 0.4802]]}, "definitions": "The barrier for holes is the channel's valence edge less the insulator's, and that for electrons is the insulator's conduction edge less the channel's. By our own rule, the glass's valence edge passes over one filled level for every 20 anions, which in oxides usually puts it 0.2 to 0.7 eV under the highest, and with nitrogen can put it further. Its conduction edge passes over up to as many empty levels that are spread over fewer than ten atoms.", "run_times": ["r²SCAN and HSE06 on the channel's crystal in our DFT code (8 atoms): 28 s on 16 vCPUs (AMD EPYC).", "melt, quench and vibrations of the glass with PET-MAD, 6 runs (107 atoms): 1,741 to 2,108 s each on 4 vCPUs (AMD EPYC).", "r²SCAN relaxation of the glass in our DFT code, 6 runs (107 atoms): 352 to 681 s each on 16 vCPUs (AMD EPYC, Intel Xeon).", "levels of the glass in our DFT code, once with HSE06 and twice with dielectric-dependent PBE0, 6 runs (107 atoms): 315 to 547 s each on 16 vCPUs (AMD EPYC, Intel Xeon).", "melt and quench of the insulator on the channel with PET-MAD, 10 runs (234 atoms): 534 to 1,505 s each on 16 vCPUs (AMD EPYC, Intel Xeon).", "r²SCAN relaxation of the stack in our DFT code, 10 runs (234 atoms): 220 to 837 s each on 16 vCPUs (AMD EPYC, Intel Xeon)."]}